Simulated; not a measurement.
{"formula": "GdNiSb", "space_group": "F-43m", "property": "dielectric response", "method": {"name": "r²SCAN finite displacements for the vibrations and the Born charges, by forces and Berry phases, and HSE06 perturbation theory for the electronic permittivity, at 0 K, in its magnetic order and averaged over that order's domains", "program": "dft", "known_error": "In our tests of this method on magnetic insulators in which HSE06 gave a value, most of them with a U, the electronic permittivity was typically 5% from the measured one (12 crystals, whose mean errors reached 10%), and the static one typically 7% (15, many measured at room temperature, whose mean errors reached 21%)."}, "notes": ["Perturbation theory here doesn't take r²SCAN with spin, so the electronic permittivity is HSE06's, on the same structure.", "The indices and the reflectance, at normal incidence, hold well below the gap and above the vibrations, and the polarisability is by Clausius and Mossotti's relation.", "The listed frequencies are harmonic, at Γ and transverse, with each degenerate set given once. Stability away from Γ wasn't calculated.", "The static permittivity is for a cell that keeps its shape, so it leaves out any part from a piezoelectric strain.", "The values leave out spin–orbit coupling.", "The remaining notes are on the crystal's structure and ground state.", "r²SCAN can choose the wrong magnetic order, or give one to a crystal that really has none."], "caution": "Some of these results are doubtful; see the notes after them.", "structure": {"cell": {"a": 6.374}, "sites": [["Gd", "4a", 0, 0, 0], ["Ni", "4c", 0.25, 0.25, 0.25], ["Sb", "4b", 0.5, 0.5, 0.5]], "relaxed_in": "r²SCAN", "starting_structure": "a calculated one from the Materials Project"}, "values": {"static_permittivity": 18.6, "electronic_permittivity": 15.6, "ionic_permittivity": 3.07, "refractive_index": 3.95, "principal_refractive_indices": [3.946, 3.946, 3.946], "birefringence": 0.0, "reflectance_below_the_gap": 0.355, "electronic_polarisability_Å3_per_formula_unit": 12.8, "static_permittivity_tensor": [[18.6, 0, 0], [0, 18.6, 0], [0, 0, 18.6]], "electronic_permittivity_tensor": [[15.6, 0, 0], [0, 15.6, 0], [0, 0, 15.6]], "born_charges_e": [{"site": "Gd", "mean": 2.14}, {"site": "Ni", "mean": -2.16}, {"site": "Sb", "mean": 0.01}], "infrared_active_frequencies_cm-1": [157, 165], "permittivity_that_each_adds": [0.56, 2.51], "other_optical_frequencies_cm-1": [], "highest_polar_longitudinal_frequency_cm-1": 180}, "ground_state": {"method": "r²SCAN", "program": "dft", "energy_above_hull_meV_per_atom": 0, "magnetic_order": "antiferromagnetic"}, "notes_on_the_results": {"notes": ["Of the 3.07 that the ions add to the mean permittivity, 2.51 comes from the vibration at 165 cm⁻¹ (kinetic energy 47% Gd, 43% Ni and 11% Sb) and 0.56 from that at 157 cm⁻¹ (53% Sb and 40% Ni). The polar vibrations' mean frequency, weighted by what each adds and taken over inverse squares, is 164 cm⁻¹.", "The lowest optical vibration's kinetic energy is 53% Sb and 40% Ni, and the highest one's 47% Gd, 43% Ni and 11% Sb.", "Where the gap without exact exchange is narrow or closed, as it is here, HSE06's electronic permittivity can be far off.", "A comparison in PBEsol, with a U of 6.2 eV on Ni, on the crystal relaxed again, gave no result. In PBEsol+U the gap is only 0.09 eV, under our limit of 0.1 eV, below which the response to a field may not be converged. That relaxation, and any run in PBEsol with phonons or Berry phases, count in this record's times, but not in its values.", "The remaining notes are on the crystal's structure and ground state.", "Learned potentials relaxed some other structures of this formula and put them higher, and DFT didn't calculate them, so one may still be lower.", "Without spin–orbit coupling, a narrow gap in r²SCAN of a compound of Sb, Te, Hg or Tl can be too wide as well as too narrow."]}, "run_times": {"this_property": ["r²SCAN finite-difference Γ-point phonons with their ground state (6 atoms, 196 k-points, spin-polarised): 1.8 min on 16 vCPUs (AMD EPYC).", "r²SCAN single point with Berry-phase polarisation (6 atoms, 8×8×8 k-mesh, spin-polarised): 38 s on 4 vCPUs (AMD EPYC).", "r²SCAN single point with Berry-phase polarisation, 6 runs (6 atoms, 8×8×8 k-mesh, spin-polarised): 14 to 27 s each on 16 vCPUs (AMD EPYC), summing to 2.3 min.", "HSE06 single point (6 atoms, 64 k-points, spin-polarised): 26 s on 16 vCPUs (AMD EPYC).", "HSE06 DFPT permittivity and Born charges with their ground state (6 atoms, 64 k-points, 600-point non-uniform k-mesh for the field's response in a reduced basis, 3×3×3 k-mesh for the exact exchange in that response, spin-polarised): 34 min on 32 vCPUs (Intel Xeon).", "PBEsol+U single point, 3 runs (6 atoms, spin-polarised): from 7 s (64 k-points) to 29 s (864 k-points) on 4 vCPUs (AMD EPYC), summing to 51 s.", "PBEsol+U relaxation (6 atoms, 196 k-points, spin-polarised, 4 steps): 18 s on 4 vCPUs (AMD EPYC).", "PBEsol+U single point with band energies (6 atoms, 864 k-points, bands at 181 k-points, spin-polarised): 19 s on 16 vCPUs (AMD EPYC).", "PBEsol+U single point with band energies (6 atoms, 864 k-points, bands at 15 k-points, spin-polarised): 20 s on 4 vCPUs (AMD EPYC).", "Together these used 19 vCPU-hours."]}}